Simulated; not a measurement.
{"formula": "LiTiO2", "space_group": "Fddd", "property": "relaxed structure and formation energy", "method": {"name": "r²SCAN+U (U = 1.4 eV on Ti)", "program": "dft", "known_error": "On oxides and halides with a U in our tests, it missed measured formation enthalpies by 0.03 eV per atom and volumes by 1% on average. Its competing phases and elements may have used one too. Put on one zero, their energies agreed within 0.13 meV per atom in nine of ten, but about one magnetic run in fifty ended in another state."}, "notes": ["A learned potential took the relaxation's first steps, and DFT finished it. No distortion of lower symmetry was looked for, except any that an order of spins or orbitals brings, so the crystal may be unstable against one.", "The hull is built from a list of measured and predicted phases of these elements, in the same method. Most of those were relaxed by a learned potential and then loosely by DFT, which in a few left the potential's cell as it was.", "The energies of the metals with a U, and of O₂, F₂ and Cl₂, each have a shift that is fitted to measured formation enthalpies.", "The formation energy is relative to bcc Li, Ti's fitted energy and O₂'s fitted energy.", "Its gap is called direct or indirect in the zone of the magnetic cell, which is twice as large as the crystal's primitive cell and folds its bands.", "In our tests on six oxides and oxyhalides of Ti or V with one d electron, the gap in r²SCAN with a U was 0.1 to 0.7 eV too narrow in three, but about 0.8 too wide in the three whose measured gaps are only 0.1 to 0.2 eV.", "r²SCAN+U can choose the wrong magnetic order, or give one to a crystal that really has none.", "A U can give moments to a compound with one d electron that really has none, as it does the metal SrVO₃, and VO₂, whose ions really pair.", "With a U, an order of the d orbitals can distort a crystal far more than it really does."], "caution": "Some of these results are doubtful; see the notes after them.", "structure": {"origin_choice": 2, "cell": {"a": 5.734, "b": 5.816, "c": 8.749}, "sites": [["Li", "8a", 0.125, 0.125, 0.125], ["Ti", "8b", 0.125, 0.125, 0.625], ["O", "16g", 0.125, 0.125, 0.3836]], "relaxed_in": "r²SCAN+U (U = 1.4 eV on Ti)", "before_relaxation": {"source": "a calculated one from the Materials Project", "space_group": "I4_1/amd", "origin_choice": 2, "cell": {"a": 4.046, "c": 8.415}, "sites": [["Li", "4a", 0, 0.75, 0.125], ["Ti", "4b", 0, 0.25, 0.375], ["O", "8e", 0, 0.25, 0.1252]]}}, "values": {"formation_energy_eV_per_atom": -2.854, "energy_above_hull_meV_per_atom": 7, "band_gap_eV": 0.26, "gap_is_direct": true, "least_direct_gap_eV": 0.26, "density_g_per_cm3": 3.95, "volume_Å3_per_atom": 9.12, "magnetic_order": "antiferromagnetic", "kind_of_order_is_decided_in_this_method": true, "net_moment_μB_per_formula_unit": 0.0, "dimensions_of_bonding": 3, "is_polar": false, "nearest_neighbours_Å": {"Li–O": 2.04, "Ti–O": 2.04}, "neighbours": {"Li": "6 O (4 at 2.04 and 2 at 2.26 Å) [LiO₆ octahedron, uneven bonds]", "Ti": "6 O (4 at 2.04 and 2 at 2.11 Å) [TiO₆ octahedron]", "O": "3 Li (2 at 2.04 and 1 at 2.26 Å) and 3 Ti (2 at 2.04 and 1 at 2.11 Å)"}, "shortest_distances_of_other_pairs_Å": {"Li–Ti": 2.87, "Li–Li": 2.99, "Ti–Ti": 2.99}, "lowest_mixture_of_other_formulas": [{"formula": "Li7Ti5O12", "space_group": "P1", "share_of_atoms": 0.857, "formation_energy_eV_per_atom": -2.861, "structure_is_from": "the Materials Project"}, {"formula": "Ti2O3", "space_group": "Immm", "share_of_atoms": 0.119, "formation_energy_eV_per_atom": -3.146, "structure_is_from": "OQMD"}, {"formula": "Ti", "share_of_atoms": 0.024}], "energy_above_that_mixture_meV_per_atom": -27}, "measured": ["Measured on LiTiO2 (Fm-3m): density 3.8 g/cm³ (powder, cubic, disordered Li and Ti)."], "notes_on_the_results": {"notes": ["The crystal's relaxation began in space group I4_1/amd with 8 atoms in the primitive cell, and didn't keep that symmetry.", "The crystal lies 7 meV per atom above another structure of this formula, one from the Materials Project in space group C2/c. That structure has a formation energy of −2.861 eV per atom and 9.1 Å³ per atom, and is listed with 16 atoms in its primitive cell. On its own mesh of k-points, that structure's gap is 0.5 eV in r²SCAN+U (a full calculation may find another magnetic order, and a gap that differs by about 1 eV).", "The lowest calculated mixture of competing phases rests on the fitted energy of Ti, with which that metal's compounds are usually off by 0.1 eV for each of its atoms, and seldom by over 0.3. Alloys and other metal-rich compounds of Ti are left out in r²SCAN+U, and one of them might lower the mixture.", "Occupations of the d shells' natural orbitals, out of 1 for each spin, with U = 1.4 eV on Ti: Ti, majority 0.91, 0.23, 0.21, 0.15, 0.12 and minority 0.22, 0.20, 0.13, 0.11, 0.10.", "The electrons with a U may settle in several states, and this is the lowest that a search found in this cell. The orbitals with a U have less symmetry than the starting structure, and the atoms were free to follow."]}, "run_times": {"relaxation_and_ground_state": ["r²SCAN+U single point, 14 runs: from 6 s (8 atoms, 128 k-points, spin-polarised) to 16 s (8 atoms, 400 k-points, spin-polarised, light settings) on 4 vCPUs (AMD EPYC), summing to 2.3 min.", "r²SCAN+U single point, 9 runs (spin-polarised): from 6 s (16 atoms, 192 k-points, light settings) to 24 s (32 atoms, 100 k-points, light settings) on 16 vCPUs (AMD EPYC), summing to 2.1 min.", "r²SCAN+U search for the lowest filling of the orbitals, 3 runs (spin-polarised, light settings): from 7 s (16 atoms, 20 k-points) to 65 s (8 atoms, 32 k-points) on 4 vCPUs (AMD EPYC), summing to 2.1 min.", "r²SCAN+U relaxation, 5 runs (spin-polarised): from 13 s (16 atoms, 128 k-points, 7 steps) to 44 s (8 atoms, 600 k-points, 13 steps) on 16 vCPUs (AMD EPYC), summing to 1.9 min.", "r²SCAN+U single point with band energies, 2 runs (16 atoms, 280 k-points, spin-polarised): 9 s (bands at 40 k-points) and 19 s (bands at 246 k-points) on 16 vCPUs (AMD EPYC).", "Together these used 88 vCPU-minutes."]}}